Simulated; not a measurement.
{"formula": "C11H14Cl3NO6", "space_group": "P2_1", "property": "band gap", "method": {"name": "HSE06, without phonons or spin–orbit coupling, but for the values that name the coupling", "program": "dft", "known_error": "In our tests on crystals of molecules or rare-gas atoms, HSE06's gap was 2 to 4.6 eV narrower than our G₀W₀'s and 3.8 narrower than one measured band gap, though 0.3 above one edge of absorption."}, "notes": ["Coordinates of k are in the reciprocal axes of the conventional cell."], "structure": {"cell": {"a": 8.864, "b": 5.994, "c": 13.52, "beta": 98.94}, "sites": [["C", "2a", 0.0398, 0, 0.2651], ["C", "2a", 0.1401, 0.0712, 0.1896], ["C", "2a", 0.2152, 0.0232, 0.962], ["C", "2a", 0.2508, 0.5575, 0.534], ["C", "2a", 0.2491, 0.3234, 0.1028], ["C", "2a", 0.2788, 0.0845, 0.069], ["C", "2a", 0.4064, 0.4162, 0.149], ["C", "2a", 0.4176, 0.0807, 0.7065], ["C", "2a", 0.4245, 0.4809, 0.2588], ["C", "2a", 0.4523, 0.0606, 0.0911], ["C", "2a", 0.4674, 0.3258, 0.5783], ["H", "2a", 0.091, 0.0402, 0.9496], ["H", "2a", 0.1623, 0.4389, 0.547], ["H", "2a", 0.2135, 0.7264, 0.5476], ["H", "2a", 0.193, 0.4332, 0.0442], ["H", "2a", 0.2447, 0.851, 0.9479], ["H", "2a", 0.2621, 0.132, 0.9097], ["H", "2a", 0.2722, 0.542, 0.4568], ["H", "2a", 0.3291, 0.9596, 0.7168], ["H", "2a", 0.3365, 0.6062, 0.2645], ["H", "2a", 0.4003, 0.2304, 0.75], ["H", "2a", 0.4366, 0.5556, 0.1041], ["H", "2a", 0.4176, 0.8429, 0.3789], ["H", "2a", 0.4709, 0.3202, 0.4981], ["H", "2a", 0.4903, 0.2155, 0.3406], ["O", "2a", 0.1434, 0.292, 0.1736], ["O", "2a", 0.388, 0.518, 0.6019], ["O", "2a", 0.396, 0.1288, 0.6019], ["O", "2a", 0.3956, 0.2972, 0.3178], ["O", "2a", 0.4731, 0.4034, 0.9292], ["O", "2a", 0.484, 0.739, 0.8607], ["N", "2a", 0.2112, 0.9396, 0.1392], ["Cl", "2a", 0.0426, 0.7077, 0.2806], ["Cl", "2a", 0.1027, 0.1306, 0.3819], ["Cl", "2a", 0.1512, 0.5854, 0.7821]], "relaxed_in": "r²SCAN+rVV10", "starting_structure": "a measured one from the Crystallography Open Database"}, "values": {"band_gap_eV": 5.49, "gap_type": "indirect, but nearly direct", "valence_top_at": "zone-boundary point k = (0, 0, 0.5)", "conduction_bottom_at": "zone-boundary point k = (0.5, 0, 0)", "least_direct_gap_eV": 5.51, "least_direct_gap_at": "zone-boundary point k = (0.5, 0, −0.5)", "band_gap_with_spin_orbit_eV": 5.49}, "ground_state": {"method": "r²SCAN+rVV10", "program": "dft", "energy_above_hull_meV_per_atom": 318, "band_gap_eV": 4.2, "magnetic_order": "none"}, "notes_on_the_results": {"notes": ["Spin–orbit coupling doesn't change the gap in r²SCAN on this structure, and so is taken not to change HSE06's."]}, "run_times": {"this_property": ["HSE06 single point with band energies (70 atoms, 8 k-points, bands at 5 k-points): 76 s on 32 vCPUs (Intel Xeon).", "r²SCAN single point, 2 runs (70 atoms): 8 s (18 k-points) and 17 s (60 k-points) on 16 vCPUs (AMD EPYC).", "r²SCAN single point with band energies, 3 runs (70 atoms, 18 k-points): from 29 s (bands at 11 k-points) to 87 s (bands at 43 k-points) on 16 vCPUs (Intel Xeon), summing to 2.7 min.", "r²SCAN+SOC single point with band energies (70 atoms, 18 k-points, with a search for the band edges over many further k-points): 6.3 min on 16 vCPUs (Intel Xeon).", "Together these used 3.2 vCPU-hours.", "Of these, the runs added for a study of the band edges with spin–orbit coupling (methods run: r²SCAN, r²SCAN+SOC) used 2.5 vCPU-hours.", "A calculation may also rest on runs that weren't added for it."]}}